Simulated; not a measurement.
{"formula": "BaSrCu2S2F2", "space_group": "P4mm", "property": "Seebeck coefficient against doping and temperature", "of": {"carriers": "holes"}, "method": {"name": "Boltzmann equation at a constant relaxation time, on HSE06's bands with spin–orbit coupling, as our own script fitted them to its levels and r²SCAN's", "program": "The DFT code and BoltzTraP2 26.3.1", "known_error": "In our only tests with gaps over 1 eV in r²SCAN, on three oxides and TiCoSb, whose gaps reach 2.2 eV, it fell short of all 14 measured coefficients, typically by a third. Our checks add no k-points between the lines that a note describes, so a value can occasionally be off by several times what they show, above all where many bands cross near an edge, as in a supercell."}, "notes": ["Each mass is that of one parabolic band with as many holes and the same conductivity or Seebeck coefficient.", "While one sign of carrier conducts, the coefficient depends on how the relaxation time changes with energy, and not on its length. The second set of values has scattering in proportion to the density of states, which in doped crystals missed measurements by more, nearly always falling short, and sometimes had the wrong sign.", "The highest power factor is sought among the dopings of 10¹⁷ to 10²¹ per cm³ that give the coefficient the carriers' own sign, and leave the Fermi level within 0.5 eV of the gap.", "Doping only moves the Fermi level in the static crystal's bands, which is crude at 10²¹ per cm³. Phonon drag and polarons are left out, and whether the crystal can be so doped or so heated isn't calculated.", "The remaining notes are on the crystal's structure and ground state.", "r²SCAN puts Cu's and Ag's filled d levels too high, so such a compound's gap is typically 0.6 to 1.1 eV too narrow, and can close."], "caution": "Some of these results are doubtful; see the notes after them.", "values": {"net_doping_per_cm3": [1e+18, 1e+19, 1e+20, 1e+21], "seebeck_coefficient_microvolt_per_K": {"300 K": [642, 444, 246, 64], "600 K": [701, 502, 304, 110], "900 K": [735, 536, 338, 142]}, "seebeck_coefficient_with_scattering_by_density_of_states_microvolt_per_K": {"300 K": [630, 432, 236, 57], "600 K": [689, 491, 292, 97], "900 K": [719, 520, 322, 122]}, "seebeck_coefficient_by_axis_microvolt_per_K": {"a": {"300 K": [643, 444, 246, 64], "600 K": [701, 503, 304, 110], "900 K": [735, 536, 338, 142]}, "c": {"300 K": [null, null, null, null], "600 K": [null, null, null, null], "900 K": [null, null, null, null]}}, "conductivity_over_relaxation_time_1e18_per_ohm_m_s": {"300 K": [0.024, 0.24, 2.4, 22], "600 K": [0.022, 0.22, 2.2, 20], "900 K": [0.02, 0.2, 2.0, 19]}, "conductivity_over_relaxation_time_by_axis_1e18_per_ohm_m_s": {"a": {"300 K": [0.035, 0.35, 3.5, 33], "600 K": [0.033, 0.33, 3.3, 30], "900 K": [0.031, 0.31, 3.0, 28]}, "c": {"300 K": [null, null, null, null], "600 K": [null, null, null, null], "900 K": [null, null, null, null]}}, "fermi_level_below_the_valence_band_top_eV": {"300 K": [-0.13, -0.07, -0.01, 0.11], "600 K": [-0.31, -0.19, -0.07, 0.1], "900 K": [-0.51, -0.33, -0.15, 0.08]}, "conductivity_mass_in_electron_masses": {"300 K": [1.2, 1.2, 1.2, 1.3], "600 K": [1.3, 1.3, 1.3, 1.4], "900 K": [1.4, 1.4, 1.4, 1.5]}, "seebeck_mass_in_electron_masses": {"300 K": [3.2, 3.2, 3.0, 2.2], "600 K": [2.5, 2.5, 2.4, 2.0], "900 K": [2.2, 2.2, 2.1, 1.9]}, "highest_power_factor_over_relaxation_time_1e10_W_per_m_K2_s": {"300 K": 17, "600 K": 30, "900 K": 40}, "doping_at_that_power_factor_per_cm3": {"300 K": 2e+20, "600 K": 4e+20, "900 K": 7e+20}, "seebeck_coefficient_at_that_power_factor_microvolt_per_K": {"300 K": 171, "600 K": 176, "900 K": 177}, "gap_of_these_bands_eV": 2.9}, "structure": {"cell": {"a": 4.012, "c": 8.879}, "sites": [["Ba", "1a", 0, 0, 0], ["Sr", "1b", 0.5, 0.5, 0.3485], ["Cu", "2c", 0.5, 0, 0.6664], ["S", "1a", 0, 0, 0.5169], ["S", "1b", 0.5, 0.5, 0.8195], ["F", "2c", 0.5, 0, 0.1887]], "relaxed_in": "r²SCAN", "starting_structure": "a calculated one from the Open Quantum Materials Database"}, "ground_state": {"method": "r²SCAN", "program": "dft", "energy_above_hull_meV_per_atom": 8, "magnetic_order": "none"}, "notes_on_the_results": {"notes": ["The bands are r²SCAN's, corrected by a fit to HSE06's own levels at 51 k-points. Near the edges the fit misses a point that is left out of it by about 1 meV, on average.", "The bands have a gap of 2.90 eV, against a gap of 2.01 eV in r²SCAN with spin–orbit coupling.", "Within 0.3 eV of their top, the valence bands have maxima at Γ (one valley, shared by 2 bands).", "The sums count the calculated bands' states within 1.2 eV of the band edges, with BoltzTraP2's limit on the Fermi function's argument (fd._FD_XMAX) set to 60. For the second set, our script finds the mean squared velocity at each energy in bins of 0.005 meV, on up to eight randomly shifted k-meshes.", "BoltzTraP2 interpolated the bands from 273 k-points that symmetry leaves distinct, and misses further points near the edges by about 1 meV. The crystal's lattice planes lie up to 8.9 Å apart, so each k-point near a band edge was put on a line of 12 across the zone, at right angles to those planes. As a check, the sums were repeated with lines of half as many, and with a Fourier series that is smoother from one line to the next, each time with other random shifts. That changes the given tables of Seebeck coefficients and conductivities by 1% or less, with a coefficient's size taken as at least 86 μV/K and at most 500. The values along an axis are null wherever it conducts under 2% as well as the best, since the fit's errors of a few meV can exceed the bands' own dispersion along it.", "The values without an axis are for grains of all orientations side by side. It can conduct under 5% as well along c as it does at best, so the coefficient there is of little use."]}, "run_times": {"this_property": ["r²SCAN+SOC single point with band energies, 4 runs (8 atoms, 64 k-points): from 12 s to 27 s (both of those: bands at 64 k-points) on 16 vCPUs (AMD EPYC), summing to 69 s.", "r²SCAN+SOC single point with band energies (8 atoms, 64 k-points, bands at 10 k-points): 28 s on 4 vCPUs (Intel Xeon).", "Gaussian-process model of a hybrid's correction to the bands, 3 runs: 1 to 2 s each on 4 vCPUs (AMD EPYC), summing to 5 s.", "HSE06+SOC single point with band energies, 2 runs (8 atoms, 32 k-points, light settings): 56 s (bands at 18 k-points) and 65 s (bands at 23 k-points) on 16 vCPUs (AMD EPYC).", "r²SCAN+SOC single point with band energies (8 atoms, 64 k-points, bands at 107 k-points): 1.9 min on 16 vCPUs (Intel Xeon).", "BoltzTraP2, band interpolation and Boltzmann transport, 3 runs (8 atoms, 16 bands): from 28 s (273 irreducible k-points) to 34 s (215 irreducible k-points) on 4 vCPUs (AMD EPYC), summing to 96 s.", "BoltzTraP2, band interpolation and search for valleys (8 atoms, 16 bands, 172 irreducible k-points): 4 s on 4 vCPUs (AMD EPYC).", "Together these used 90 vCPU-minutes."]}}